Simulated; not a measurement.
{"formula": "C6H4N2S2", "space_group": "P2_1/c", "property": "spin–orbit splittings at the band edges", "method": {"name": "r²SCAN with spin–orbit coupling", "program": "dft", "known_error": "In our tests on 11 semiconductors with no atom heavier than tellurium, r²SCAN's split-off energies were typically 5% under the measured ones (in Carrier and Wei, arXiv:cond-mat/0403409), while its gaps are usually too narrow, and its spin splittings have had only one test against measurement (Sakano et al., arXiv:1205.3005)."}, "notes": ["The bands, and so the gap, were made self-consistent with spin–orbit coupling, with no atom moved.", "The crystal has an inversion, which with time reversal keeps every level twofold, so no band's spins are split.", "Coordinates of k are in the reciprocal axes of the conventional cell.", "The remaining notes are on the crystal's structure and ground state.", "In a crystal of molecules, the gap in r²SCAN+rVV10 was typically 35 to 45% narrower than by G₀W₀ in our tests."], "structure": {"cell": {"a": 8.627, "b": 3.748, "c": 12.848, "beta": 126.96}, "sites": [["C", "4e", 0.0769, 0.0669, 0.4988], ["C", "4e", 0.0824, 0.105, 0.3945], ["C", "4e", 0.3751, 0.1936, 0.0463], ["H", "4e", 0.037, 0.5364, 0.2049], ["H", "4e", 0.481, 0.5856, 0.4079], ["N", "4e", 0.2504, 0.2388, 0.4221], ["S", "4e", 0.2942, 0.2137, 0.6375]], "relaxed_in": "r²SCAN+rVV10", "starting_structure": "a measured one from the Crystallography Open Database"}, "values": {"r²SCAN_gap_without_the_coupling_eV": 2.7, "r²SCAN_gap_with_the_coupling_eV": 2.7, "valence_top_at": "near k = (0.5, 0.33, 0)", "conduction_bottom_at": "zone-boundary point k = (0.5, 0.5, −0.5)", "valence_spin_splitting_meV": 0, "valence_spin_splitting_coefficient_α_eV_Å": 0, "conduction_spin_splitting_meV": 0, "conduction_spin_splitting_coefficient_α_eV_Å": 0}, "ground_state": {"method": "r²SCAN+rVV10", "program": "dft", "energy_above_hull_meV_per_atom": 270, "magnetic_order": "none"}, "notes_on_the_results": {"notes": ["Without the coupling, neither edge is a threefold level that lies clear of the other bands, so no split-off energy is given.", "The remaining notes are on the crystal's structure and ground state.", "Its volume ends 6% smaller than in the measured structure from which it began. The calculation leaves out thermal and zero-point expansion."]}, "run_times": {"this_property": ["r²SCAN single point (28 atoms, 30 k-points): 5 s on 4 vCPUs (AMD EPYC).", "r²SCAN single point (28 atoms, 120 k-points): 6 s on 16 vCPUs (AMD EPYC).", "r²SCAN single point with band energies, 3 runs (28 atoms, 30 k-points): from 5 s (bands at 15 k-points) to 16 s (bands at 70 k-points) on 16 vCPUs, summing to 27 s.", "r²SCAN+SOC single point with band energies (28 atoms, 30 k-points, with a search for the band edges over many further k-points): 13 s on 16 vCPUs (AMD EPYC).", "Together these used 13 vCPU-minutes."]}}